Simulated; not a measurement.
{"formula": "TlBr", "space_group": "Pm-3m", "property": "the elastic constants, and the bulk, shear and Young's moduli, in HSE06+D3", "method": {"name": "small strains in HSE06, starting from the crystal as relaxed in HSE06+D3", "program": "dft", "run_in": "HSE06+D3", "as_run": ["The DFT code strained the relaxed crystal in HSE06+D3. Its stresses are corrected for a coarse k-mesh by runs of r²SCAN+rVV10."], "in_general": "The crystal is relaxed in HSE06, with D3 dispersion if its ground state is in HSE06+D3 or has layers, chains or molecules, and strained slightly along each independent direction, in its magnetic order. Each cell's atoms are relaxed on a coarse k-mesh, and r²SCAN's change of stress on a fine one corrects for that, except in magnetic, correlated or nearly gapless insulators. The moduli are Hill's means at 0 K. The DFT code relaxes the crystal and each strained cell's atoms, and gives the stresses. Our own scripts combine them and fit the constants."}, "notes": ["The DFT code strained the relaxed crystal in HSE06+D3. Its stresses are corrected for a coarse k-mesh by runs of r²SCAN+rVV10."], "values": {"bulk_modulus_in_HSE06+D3_in_GPa": 25, "shear_modulus_in_HSE06+D3_in_GPa": 12, "Young's_modulus_in_HSE06+D3_in_GPa": 30}, "structure": {"cell": {"a": 3.929}, "sites": [["Tl", "1a", 0, 0, 0], ["Br", "1b", 0.5, 0.5, 0.5]], "relaxed_in": "HSE06+D3", "starting_structure": "a measured one from the Crystallography Open Database"}, "notes_on_the_results": {"notes": ["Elastic constants in GPa (atoms relaxed under strains of about 1%): C₁₁ = 42.6, C₁₂ = 16.5, C₄₄ = 10.9.", "A polycrystal, by Hill's mean: bulk modulus 25.2 GPa, shear modulus 11.7 GPa, Young's modulus 30.5 GPa, Poisson's ratio 0.30.", "Held at the hybrid's lattice and not its own, and with its atoms relaxed, r²SCAN+rVV10 gives a bulk modulus of 30.2 GPa and a shear modulus of 13.0 GPa."]}, "run_times": {"this_calculation": ["r²SCAN+rVV10 relaxation in a fixed cell for the elastic constants, 3 runs (2 atoms, 500 k-points, 1 step): 3 to 4 s each on 4 vCPUs (Intel Xeon), summing to 11 s.", "HSE06+D3 relaxation in a fixed cell for the elastic constants, 2 runs (2 atoms, 5×5×5 k-mesh, 1 step): 5 s each on 16 vCPUs (Intel Xeon).", "r²SCAN+rVV10 single point for the elastic constants, 4 runs (2 atoms): from 2 s (5×5×5 k-mesh) to 3 s (500 k-points) on 4 vCPUs (Intel Xeon), summing to 10 s.", "Together these used 4.1 vCPU-minutes."]}}